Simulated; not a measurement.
{"formula": "Pd3GaSb", "space_group": "P2_1/m", "property": "plasma frequency and Fermi velocity", "method": {"name": "r²SCAN", "program": "The DFT code and BoltzTraP2 26.3.1", "known_error": "In our tests on 28 metals, its plasma frequencies missed the measured ones by 13% in the median and were mostly too high, most of all in the magnets Fe and FeSn, at 1.7 and 2.6 times the measured."}, "notes": ["BoltzTraP2 interpolated the bands from 846 irreducible k-points. The sums over the Fermi surface are at 300 K, without spin–orbit coupling. The plasma frequency is Drude's, unscreened. All electrons are taken to have one mean free path λ, which isn't calculated. Correlations that make electrons heavier are left out."], "structure": {"cell": {"a": 6.489, "b": 3.73, "c": 7.688, "beta": 109.88}, "sites": [["Pd", "2e", 0.0354, 0.25, 0.1349], ["Pd", "2e", 0.3065, 0.25, 0.5035], ["Pd", "2e", 0.318, 0.25, 0.89], ["Ga", "2e", 0.853, 0.25, 0.363], ["Sb", "2e", 0.672, 0.25, 0.7972]], "relaxed_in": "r²SCAN", "starting_structure": "a calculated one from the Alexandria database"}, "values": {"plasma_frequency_eV": 4.62, "rms_fermi_velocity_1e5_m_per_s": 6.82, "resistivity_times_mean_free_path_1e-16_ohm_m2": 16.6, "lowest_plasma_frequency_eV": 3.7, "highest_plasma_frequency_eV": 5.19, "resistivity_times_mean_free_path_along_best_axis_1e-16_ohm_m2": 13.3, "resistivity_times_mean_free_path_along_worst_axis_1e-16_ohm_m2": 25.3}, "ground_state": {"method": "r²SCAN", "program": "dft", "energy_above_hull_meV_per_atom": 91, "magnetic_order": "none"}, "notes_on_the_results": {"notes": ["The plasma frequency is 5.19 eV along b, 4.84 at 10° from the normal to the bc plane and 3.70 at 10° from c, with a root mean square of 4.62. On their own k-mesh, these sums have 0.31 states per eV and atom at the Fermi level.", "The resistivity times λ is 13.3 × 10⁻¹⁶ Ω m² along b, 15.0 at 6° from the normal to the bc plane and 25.3 at 6° from c, with a harmonic mean of 16.6."]}, "run_times": {"this_property": ["r²SCAN single point with band energies, 5 runs (10 atoms, 270 k-points): from 8 s (bands at 124 k-points) to 45 s (bands at 320 k-points) on 16 vCPUs, summing to 2.5 min.", "BoltzTraP2, band interpolation and Boltzmann transport, 3 runs (10 atoms, 5 bands): from 9 s (124 irreducible k-points) to 12 s (846 irreducible k-points) on 4 vCPUs (AMD EPYC), summing to 33 s.", "Together these used 42 vCPU-minutes."]}}